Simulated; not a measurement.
{"formula": "Nd2BiN", "space_group": "P4/nmm", "property": "surface energy and work function", "of": {"face": "(1 1 0)", "termination": "half a plane of Nd, with NdBiN at 1.66 Å beneath it as cut"}, "method": {"name": "r²SCAN+rVV10 on a slab", "program": "our DFT code", "known_error": "In our r²SCAN tests, work functions were 0.2 eV too low on average and up to 0.7 (37 faces of 16 crystals), and five elements' mean surface energies within 21% of measurement; compounds' are untested."}, "notes": ["The surface stress is rough: in our test on one face of a metal, it went from 0.8 to 1.9 N/m with the mesh and the thickness.", "The cut leaves half of one plane on each side, and a face that ends in a whole plane can have very different values.", "The cut breaks 12.9 Nd–Bi (3.33 to 3.70 Å), 12.9 Nd–Nd (3.33 to 3.85 Å) and 6.4 Nd–N (2.48 Å) bonds per nm², for the two new faces together.", "The slab is bare and stoichiometric. A learned potential (PET-OMat) chose its cut and starting positions, from which r²SCAN+rVV10 relaxed it. A reconstruction may have been missed, and no other thickness was tried.", "The values leave out spin–orbit coupling.", "The remaining notes are on the crystal's structure and ground state.", "Nd is calculated as trivalent, with its 4f electrons held in the core, so their moment and levels are left out. Its PAW file is pslibrary's, regenerated with an added f projector that was set by agreement with VASP.", "The ground state's values with spin–orbit coupling are our DFT code's without it, plus the changes that VASP finds in r²SCAN, since our DFT code can't add it with our PAW files that hold 4f electrons in the core."], "caution": "The crystal's structure or ground state is in some doubt; see the notes after the results.", "structure": {"origin_choice": 2, "cell": {"a": 4.705, "c": 9.347}, "sites": [["Nd", "2a", 0.75, 0.25, 0], ["Nd", "2c", 0.25, 0.25, 0.3262], ["Bi", "2c", 0.25, 0.25, 0.6942], ["N", "2c", 0.25, 0.25, 0.0826]], "relaxed_in": "r²SCAN+rVV10", "starting_structure": "a calculated one from the Materials Project", "slab": {"atoms": 32, "thickness_A": 13.3, "surface_cell": {"a": 6.65, "b": 9.35, "gamma": 90.0}}}, "values": {"surface_energy_J_per_m2": 0.92, "work_function_eV": 2.51, "tensile_surface_stress_averaged_over_directions_N_per_m": 0.3, "outer_atoms_move_out_from_slab_middle_A": {"Nd": -0.31}}, "ground_state": {"method": "r²SCAN+rVV10", "program": "our DFT code", "energy_above_hull_meV_per_atom": 10, "magnetic_order_without_4f_moments": "none"}, "notes_on_the_results": {"notes": ["The remaining notes are on the crystal's structure and ground state.", "The ground state's bands, in r²SCAN+rVV10, touch or overlap only slightly, and that functional can close a real gap."]}, "run_times": {"this_property": ["The learned potential PET-OMat, first guess at the structure, which DFT may not use (8 atoms): 11 s on 4 vCPUs (Intel Xeon).", "The learned potential PET-OMat, screening and relaxations of candidate slabs, 3 runs (at most 112 atoms): from 31 s (1 face) to 3.6 min (13 faces) on 16 vCPUs (AMD EPYC), summing to 4.8 min.", "Our DFT code, r²SCAN+rVV10 relaxation in a fixed cell, 3 runs (cell with vacuum, 6 steps): from 38 s (16 atoms, 64 k-points) to 54 s (32 atoms, 24 k-points) on 16 vCPUs (AMD EPYC), summing to 2.4 min.", "Our DFT code, r²SCAN+rVV10 single point, 6 runs: from 14 s (16 atoms, 144 k-points, cell with vacuum) to 68 s (32 atoms, 54 k-points, cell with vacuum) on 16 vCPUs, summing to 3.4 min.", "Together these used 2.8 vCPU-hours.", "These runs were for 3 cuts of its faces together."]}}